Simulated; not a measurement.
{"formula": "Y2MgAu3Ga4", "space_group": "P-4m2", "property": "Bader charges", "method": {"name": "r²SCAN, with Bader's analysis of the density", "program": "our DFT code", "known_error": "In our tests on over 100 crystals, our DFT code's and VASP's mean charges of an element differed by 0.01 e in the median, and by about 0.3 e at most, in perchlorates, where our DFT code's match a calculation with all the electrons."}, "notes": ["Sites are numbered by element in the order of the structure's list, and are given only where an element's atoms differ by 0.05 e or more.", "A Bader charge is not an oxidation state: in a salt it's usually smaller, and in an alloy it also counts how the atoms share the space.", "Our own script averages the atoms' charges, and gives any maximum of the density on a bond between two like atoms of a non-metal or metalloid to those atoms.", "Electrons between the atoms, as in an electride, count as an atom's unless the density has a maximum there.", "The values leave out spin–orbit coupling."], "values": {"mean_charges_e": {"Y": 1.76, "Mg": 1.55, "Au": -1.51, "Ga": -0.14}, "charges_of_unlike_sites_e": {"Ga1": 0.37, "Ga2": 0.38, "Ga3": -0.65}, "mean_basin_volumes_Å3": {"Y": 16.7, "Mg": 6.1, "Au": 27.4, "Ga": 18.7}}, "structure": {"cell": {"a": 4.146, "c": 11.427}, "sites": [["Y", "2g", 0, 0.5, 0.2525], ["Mg", "1a", 0, 0, 0], ["Au", "1b", 0.5, 0.5, 0], ["Au", "2g", 0, 0.5, 0.6375], ["Ga", "1c", 0.5, 0.5, 0.5], ["Ga", "1d", 0, 0, 0.5], ["Ga", "2g", 0, 0.5, 0.8542]], "relaxed_in": "r²SCAN", "starting_structure": "a calculated one from the Alexandria database"}, "ground_state": {"method": "r²SCAN", "program": "our DFT code", "energy_above_hull_meV_per_atom": 50, "magnetic_order": "none"}, "run_times": {"this_property": ["Our DFT code, r²SCAN single point with Bader charges (10 atoms, 432 k-points): 68 s on 4 vCPUs (Intel Xeon)."]}}